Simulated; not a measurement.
{"property": "capture of carriers at a defect's level", "host": "monoclinic HfO₂", "formula": "HfO2", "space_group": "P2_1/c", "defect": "Sr on a site of Hf next to W on a site of Hf", "symbol": "Sr_Hf–W_Hf", "level": "(+1/0)", "method": "Every value is calculated by DFT, and not measured, in our plane-wave PAW DFT code. Each is under its method's name: the screened hybrid HSE06; DD-r²SCAN, which is r²SCAN with a share of 1/ε∞ = 0.22 of unscreened exact exchange; the middle-range hybrid HISS; or plain r²SCAN, whose gap is too narrow. The cell has 144 sites, on r²SCAN's lattice, with one mean-value k-point and smooth cutoffs centred on 510 eV (HSE06 and HISS) and 540 eV (DD-r²SCAN and r²SCAN). Each charge's start came from a search of many sites, shapes and spins in r²SCAN and HSE06, on an earlier build. HSE06 relaxed those starts. To find two states that a downhill path joins, one charge's structure is then given the other charge and relaxed. Each method relaxed both states at those spins, and followed each along the line through the minima, with closed shells kept unpolarised. Lower electronic states were searched for at both minima's structures, and not at the other points. The points take a looser SCF tolerance than the default, which moved a test's energy by under 0.2 meV. Where the carrier leaves its orbital on the defect, the difference of the two curves is extended as a straight line. Levels have Kumagai and Oba's correction (Phys. Rev. B 89, 195205), and count from that method's own band edges. The ions beyond the cell are added, as a second vibration that a point charge displaces, to the relaxation energies, Huang–Rhys factors, light, barriers and cross-sections. Cross-sections follow Alkauskas, Yan and Van de Walle (Phys. Rev. B 90, 075202), on each method's anharmonic curves. All take HSE06's electron–phonon coupling with the bands within 26 meV of the edge, uncorrected for the cell's charge, and a point charge's Sommerfeld factor at HSE06's harmonic mean mass. That analysis is by our own code. There is no spin–orbit coupling, dispersion term, vibrational entropy or narrowing of the gap by vibrations.", "lab_check": {"result": "This kind missed most of the marks that were set before it was compared with measurements. Only its levels passed. The figures are HSE06's, mostly for Si, Ge and GaN, and no gate oxide or silicon nitride was checked.", "levels": "Passed in HSE06 and DD-r²SCAN, and missed in the other two. 55 of 57 were found, and missed by 0.13 eV on average (10% of the gap), and by up to 0.67. DD-r²SCAN's missed by 0.13, HISS's by 0.18 and r²SCAN's by 0.28. Differences within a host missed by 0.14 eV, which is 90% of their mean size, though those over 0.2 eV had the right sign in 93% of pairs. The only three in oxides (Ga₂O₃ and ZnO) were all about 0.4 eV too shallow (34 to 71% of their depth). HSE06's gaps of GaN and AlN are 8% too narrow, and the other hybrids' 5 to 16% too wide. Oxides' gaps may be further off.", "relaxation_energies": "Missed. 20 were too large by 0.17 eV on average (53% of the measured mean), as an offset and not a factor, and the other hybrids' were larger still. In GaN about 0.07 eV of that comes from how the measured ones are defined. Changes within a host were good to 28%, and those over 0.1 eV had the right sign in 96% of pairs. Ten phonon energies were 37% too low, largely as they leave out the ions beyond the cell.", "light": "Missed. All 16 energies were too low, by 0.45 eV on average (17%; DD-r²SCAN's missed by 12% and HISS's by 11%) and by up to 1.3 in ZnO, though changes over 0.2 eV within a host all had the right sign. Ten widths in GaN were within 11% on average, but their order was unreliable.", "cross_sections": "Missed badly. 30 of 44 got a value. The 16 that release under three times their relaxation energy were off by a median factor of 10, and by up to 10⁵. The other 14 were off by a median factor of about 6,000, and by up to 10¹⁰ or more, nearly all too low, as were all 7 at attractive centres.", "barriers": "Missed. The cross-sections' own had a value for only 11, which missed by 0.02 eV on average, or as much as their size. Of the 16 classical barriers on the curves, 8 were under 0.1 eV, and the rest were 0.12 to 2.3 eV. So a high barrier or a small cross-section here doesn't show that the real capture is slow."}, "known_error": "A random sample, of 69 levels of 25 defects, was repeated in HSE06 in a cell about twice as large, at one k-point. In gaps over 2 eV the levels moved by 0.3% of the gap on average, the relaxation energies by 1.5% of their mean and the barriers by 5% of theirs. In narrower gaps those were 1.3%, 7% and 27%, the last mostly in a few cases. Cross-sections typically moved under twofold, but at worst by over 10⁵ (in Ge). By the later, fuller set of those repeats, about one in nine distances between the minima, and one in seven Huang–Rhys factors, moved by 10% or more. Searching 26 crossings in all coordinates changed their barriers by about 20% of their mean, and lowered 5 by over 0.1 eV. In a small cell, VASP's HSE06 repeated 172 sums of the two relaxation energies to 0.3% of their mean in the wider gaps, and to 0.5% in the narrower. In one more it ended in another electronic state, and was 55% higher. A barrier that rests on an extended curve is rough. Searching 61 defects again, with three times the random moves, found a lower state at 7 of their 183 stable charges (4%).", "definitions": "Q is the mass-weighted distance along the straight line from the higher charge's minimum (x = 0) to the lower's (x = 1). A charge's relaxation energy is its energy at the other's structure above its own minimum. Its phonon energy is from the cell's curvature along Q about that minimum, and its Huang–Rhys factor counts the phonons in its relaxation. A barrier on the curves is the least classical energy at which the two states meet, with the carrier at its band's edge. Tunnelling or a crossing off the line can make a real activation energy far lower, and a repulsive centre's field adds to it. Marcus's is (released − λ)²/4λ, for the mean relaxation energy λ, where the two are within twofold. A capture is inverted if it releases more than the final charge's relaxation energy. Light's energies are vertical ones, between the level and that band's edge. They're given where they lie in the gap and both charges keep the carrier on the defect, and don't show that it glows. A width is at half height, for a Gaussian. It takes one vibration along the line for all those in the cell, and so is narrower than they would give wherever soft and stiff ones both take part. A cross-section is for direct capture by many phonons alone, into one final structure, and is the coefficient over √(3kT/m), with the density-of-states mass. It leaves out capture through excited or hydrogen-like states, other vibrations, Auger capture and light, so a real one can be far larger. The carrier is taken to be in its band, though many oxides trap holes by themselves. A host's atom between the sites, with an empty site beside it, has sometimes just swung aside by about 1 Å, with its bonds whole. A small v is a vacancy.", "notes_with_values_in_HSE06_unless_they_name_another_method": ["In this host HSE06 traps a hole with no defect, about 0.11 eV from its band's edge. So a defect binds one only by as much as its level is deeper than that.", "Some of these results are doubtful; see the notes after them."], "band_gap_eV": {"HSE06": 5.72, "DD-r²SCAN": 6.58, "HISS": 6.58, "r²SCAN": 4.59}, "level_above_valence_band_eV": {"HSE06": 0.84, "DD-r²SCAN": 1.29, "HISS": 1.28, "r²SCAN": 0.17}, "distance_between_the_minima_u½Å": {"HSE06": 3.73, "DD-r²SCAN": 3.74, "HISS": 3.63, "r²SCAN": 3.56}, "longest_move_of_an_atom_Å": {"HSE06": 0.26, "DD-r²SCAN": 0.27, "HISS": 0.27, "r²SCAN": 0.24}, "part_of_each_relaxation_energy_from_ions_beyond_the_cell_eV": 0.28, "states": [{"charge": 1, "net_spin_μB": 1, "structure_in_HSE06": "One Sr lies on a 7-fold site of Hf, with 7 O at 2.32 to 2.47 Å. One W lies on a 7-fold site of Hf, with 7 O at 1.79 to 2.23 Å. Those two atoms are 3.98 Å apart.", "relaxation_is_a_rough_one_from_an_extended_curve_in": "HSE06, DD-r²SCAN and r²SCAN", "relaxation_energy_eV": {"HSE06": 1.3, "DD-r²SCAN": 1.4, "HISS": 1.46, "r²SCAN": 0.98}, "phonon_energy_meV": {"HSE06": 27, "DD-r²SCAN": 28, "HISS": 30, "r²SCAN": 24}, "Huang_Rhys_factor": {"HSE06": 41.0, "DD-r²SCAN": 44.0, "HISS": 43.0, "r²SCAN": 33.0}}, {"charge": 0, "net_spin_μB": 0, "structure_in_HSE06": "One Sr lies on a 7-fold site of Hf, with 7 O at 2.26 to 2.43 Å. One W lies on a 7-fold site of Hf, with 7 O at 1.79 to 2.20 Å. Those two atoms are 4.00 Å apart.", "relaxation_energy_eV": {"HSE06": 1.67, "DD-r²SCAN": 1.72, "HISS": 1.79, "r²SCAN": 1.44}, "phonon_energy_meV": {"HSE06": 28, "DD-r²SCAN": 28, "HISS": 30, "r²SCAN": 27}, "Huang_Rhys_factor": {"HSE06": 53.0, "DD-r²SCAN": 54.0, "HISS": 54.0, "r²SCAN": 46.0}}], "electron_capture": {"reaction": "Sr_Hf–W_Hf(+1) + e⁻ → Sr_Hf–W_Hf(0)", "centre": "attractive", "energy_released_eV": {"HSE06": 4.88, "DD-r²SCAN": 5.29, "HISS": 5.29, "r²SCAN": 4.41}, "barrier_rests_on_an_extended_curve_in": "HSE06, DD-r²SCAN, HISS and r²SCAN", "Marcus's_barrier_eV": {"HSE06": 1.94, "DD-r²SCAN": 2.23, "HISS": 2.06, "r²SCAN": 2.12}, "emitted_light_eV": {"HSE06": 3.22, "DD-r²SCAN": 3.57, "HISS": 3.5, "r²SCAN": 2.97}, "its_width_at_0_K_eV": {"HSE06": 0.62, "DD-r²SCAN": 0.63, "HISS": 0.65, "r²SCAN": 0.59}, "doubts_on_the_cross_section": "An attractive centre often captures much faster through its hydrogen-like states.", "direct_multiphonon_cross_section_at_300_K_cm²": {"HSE06": "under 1e-24", "DD-r²SCAN": "under 1e-24", "HISS": "under 1e-24", "r²SCAN": "under 1e-24"}, "in_HSE06": {"coupling_eV_per_u½Å": 0.024, "coupling_taken_at": "Sr_Hf–W_Hf(+1)", "Sommerfeld_factor_at_300_K": 10.0}}, "hole_capture": {"reaction": "Sr_Hf–W_Hf(0) + h⁺ → Sr_Hf–W_Hf(+1)", "centre": "neutral", "energy_released_eV": {"HSE06": 0.84, "DD-r²SCAN": 1.29, "HISS": 1.28, "r²SCAN": 0.17}, "barrier_rests_on_an_extended_curve_in": "HSE06, DD-r²SCAN and r²SCAN", "barrier_on_the_curves_eV": {"HSE06": 0.05, "DD-r²SCAN": 0.0, "HISS": 0.01}, "Marcus's_barrier_eV": {"HSE06": 0.07, "DD-r²SCAN": 0.01, "HISS": 0.02, "r²SCAN": 0.22}, "absorbed_light_that_frees_the_carrier_eV": {"HSE06": 2.5, "DD-r²SCAN": 3.01, "HISS": 3.08, "r²SCAN": 1.61}, "direct_multiphonon_cross_section_at_300_K_cm²": {"HSE06": 5.7e-16, "DD-r²SCAN": 3.1e-15, "HISS": 2.6e-15, "r²SCAN": 2.6e-18}, "its_range_among_the_hybrids_in_decades": 0.7, "in_HSE06": {"coupling_eV_per_u½Å": 0.0086, "coupling_taken_at": "Sr_Hf–W_Hf(+1)", "Sommerfeld_factor_at_300_K": 1.0, "coefficient_at_300_K_cm³_per_s": 3.7e-09, "cross_section_cm²": {"150 K": 4.9e-16, "450 K": 5.9e-16}, "its_activation_energy_near_300_K_eV": 0.01}}, "agreement_between_methods": {"the_level_lies": {"in the gap's lower half": "HSE06, DD-r²SCAN, HISS and r²SCAN"}, "the_lower_barrier_on_the_curves_is": {"the hole's": "HSE06, DD-r²SCAN, HISS and r²SCAN"}, "the_electron's_capture_is": {"inverted": "HSE06, DD-r²SCAN, HISS and r²SCAN"}, "the_hole's_capture_is": {"not inverted": "HSE06, DD-r²SCAN, HISS and r²SCAN"}, "range_of_λ_among_the_hybrids_as_percent_of_its_mean": 9}, "atoms_in_HSE06": {"orbital_that_takes_the_carrier": "By Löwdin's projections at x = 0.5 and one k-point, which can make like atoms differ, it has 46% on O9 (mostly p) and 35% on O14 (mostly p), and 7% on the half of the atoms that is furthest from the defect.", "bonds_and_near_distances_that_change_most_Å_from_+1_to_0": ["O9–O14 2.07 → 2.41", "O15–Hf2 2.106 → 2.242", "Hf3–O14 2.205 → 2.081", "Hf2–O14 2.481 → 2.363", "O9–Sr1 2.366 → 2.257", "Hf2–O9 2.035 → 1.945", "Hf1–O13 2.076 → 2.159"], "columns": "atom | place at x = 0, in Å from the defect's middle | move to x = 1, in Å | moments at x = 0 and 1, in μB | Bader charges likewise", "nearest_atoms": ["W1 | 1.40 1.40 -0.20 | 0.00 -0.02 0.00 | 0.00 0.00 | 3.21 3.20", "O1 | -0.09 0.44 -0.47 | -0.01 0.00 0.00 | 0.00 0.00 | -1.14 -1.14", "O2 | 0.33 2.78 0.43 | 0.01 0.00 -0.01 | 0.00 0.00 | -1.22 -1.23", "O3 | 2.04 0.06 1.08 | -0.01 -0.04 0.00 | 0.00 0.00 | -1.30 -1.31", "O4 | 2.89 2.39 -1.09 | 0.00 -0.01 0.00 | 0.00 0.00 | -1.32 -1.32", "O5 | 0.75 1.95 -2.05 | 0.00 -0.01 0.00 | 0.00 0.00 | -1.29 -1.29", "O7 | 2.43 -0.17 -1.40 | -0.01 0.00 0.01 | 0.00 0.00 | -1.37 -1.37", "O9 | 0.74 -2.32 0.60 | -0.26 -0.05 -0.02 | 0.50 0.00 | -1.04 -1.34", "O10 | -0.69 -0.60 2.33 | 0.00 0.01 0.00 | 0.00 0.00 | -1.34 -1.34", "O11 | -2.71 -2.96 1.49 | -0.03 0.00 0.01 | 0.00 0.00 | -1.39 -1.39", "O12 | -2.62 -0.15 -1.50 | -0.03 0.02 -0.03 | 0.00 0.00 | -1.40 -1.40", "Hf1 | 0.92 -1.69 2.57 | 0.00 -0.05 -0.13 | 0.00 0.00 | 2.73 2.74", "Hf2 | 1.44 -4.00 -0.32 | -0.01 0.12 0.11 | 0.00 0.00 | 2.77 2.75", "O13 | 1.67 -0.21 3.83 | 0.00 -0.02 -0.03 | 0.00 0.00 | -1.41 -1.41", "O14 | 2.57 -2.72 1.48 | 0.11 -0.08 -0.01 | 0.41 0.00 | -1.14 -1.41", "Hf3 | 3.19 -4.33 2.87 | 0.01 0.04 -0.03 | 0.02 0.00 | 2.77 2.77", "O15 | 2.50 -5.43 -1.44 | 0.01 0.01 0.01 | 0.00 0.00 | -1.41 -1.41"]}, "curves_in_HSE06": {"columns": "x | Q in u½Å | the cell's energy in eV above its own minimum, of Sr_Hf–W_Hf(+1) | of Sr_Hf–W_Hf(0). Brackets mark a point that the curve leaves out, as one charge's electrons are changing their state there or before it, and a dash one that wasn't obtained.", "points": ["-1.32 | -4.93 | 2.617 | (7.209)", "-1.00 | -3.72 | 1.419 | (5.677)", "-0.67 | -2.51 | 0.619 | 4.070", "-0.35 | -1.30 | 0.158 | 2.588", "0.00 | 0.00 | 0.000 | 1.384", "0.25 | 0.93 | 0.073 | 0.765", "0.50 | 1.87 | 0.279 | 0.335", "0.75 | 2.80 | 0.589 | 0.083", "1.00 | 3.73 | (0.855) | 0.000", "1.32 | 4.94 | (0.986) | 0.136", "1.68 | 6.28 | (1.428) | 0.597", "2.05 | 7.64 | (2.208) | 1.400", "2.43 | 9.06 | (3.383) | 2.603"]}, "host_crystal": {"primitive_cell_Å": ["5.1136 0.0000 -0.0068", "0.0000 5.1816 0.0000", "-0.8647 0.0000 5.2237"], "supercell_matrix": [[-1, 2, -1], [1, 2, 1], [2, -1, -1]], "nearest_image_Å": 12.4, "means_over_directions_in_r²SCAN": {"optical_permittivity": 4.55, "static_permittivity": 17.6, "mean_longitudinal_optical_phonon_meV": 83}, "masses_of_one_band_and_valley_in_HSE06": {"electron": {"density_of_states": 1.6, "harmonic_mean": 1.3}, "hole": {"density_of_states": 3.1, "harmonic_mean": 2.7}}}, "notes_on_the_results": {"notes_with_values_in_HSE06_unless_they_name_another_method": ["Sr_Hf–W_Hf(+1) is never the lowest charge (a negative U), by at least 0.06 eV: +2 and 0 are equal at 0.81 eV from the valence band's edge.", "This Sr_Hf–W_Hf(0) lies 0.09 eV above the lowest that was found at that charge, and so is metastable. The level between the two charges' lowest states is at 0.75 eV from the valence band's edge."]}, "run_times": ["HSE06 relaxation and search for lower electronic states in our DFT code, 4 runs (144 atoms): 30 to 50 s each on one H100.", "HSE06 in our DFT code: both charges' relaxations, the points of both curves, and the searches for lower electronic states (144 atoms): 278 s on one H100.", "HSE06 relaxation of the perfect supercell, and band edges in the primitive cell, in our DFT code (144 atoms): 19 s on one H200.", "HSE06 electron–phonon couplings with the band edges in our DFT code (144 atoms): 112 s on one H100.", "DD-r²SCAN in our DFT code: both charges' relaxations, the points of both curves, and the searches for lower electronic states (144 atoms): 332 s on one H100.", "DD-r²SCAN relaxation of the perfect supercell, and band edges in the primitive cell, in our DFT code (144 atoms): 17 s on one H200.", "HISS in our DFT code: both charges' relaxations, the points of both curves, and the searches for lower electronic states (144 atoms): 409 s on one H100.", "HISS relaxation of the perfect supercell, and band edges in the primitive cell, in our DFT code (144 atoms): 49 s on one H200.", "r²SCAN in our DFT code: both charges' relaxations, the points of both curves, and the searches for lower electronic states (144 atoms): 2,066 s on 32 vCPUs (Intel Xeon Platinum 8488C).", "r²SCAN relaxation of the perfect supercell, and band edges in the primitive cell, in our DFT code (144 atoms): 20 s on 32 vCPUs (AMD EPYC)."]}